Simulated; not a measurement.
{"formula": "Fe2Bi3", "space_group": "R-3c", "property": "electric field gradients and quadrupole couplings", "method": {"name": "r²SCAN", "program": "dft", "known_error": "In our tests on 74 crystals, none a known magnet or with a U, 83 quadrupole couplings lay typically 10% from the measured ones, but small ones can be far off, and in four salts with nearly degenerate d orbitals Fe's Mössbauer splittings were mostly 1.6 to 3 times too large."}, "notes": ["The gradients are for atoms at rest. Vzz is the tensor's principal value of largest size. A coupling is the size of eQVzz/h, for the isotope's tabulated quadrupole moment Q (Stone, IAEA, INDC(NDS)-0833, 2021, and for Bi arXiv:2503.19488). The gradients are calculated with harder PAW data than usual, which can change the gradients at elements other than Bi by about a tenth.", "Spin–orbit coupling is left out, which can move the gradients at and beside Bi. In our tests it moved some heavy elements' by next to nothing, and Bi's in Bi₂Se₃ by over half.", "The gradients are those of the magnetic state, whose order, uneven filling of the orbitals or slight distortion can give a site a gradient or an asymmetry that the structure's symmetry forbids. Where it makes a site's atoms differ, the largest is given. An NQR line leaves out the hyperfine field of that order, which would split it.", "The remaining notes are on the crystal's structure and ground state.", "r²SCAN can give a metal moments that are too large, or that the real one lacks, and can choose the wrong order."], "caution": "Some of these results are doubtful; see the notes after them.", "values": {"sites": {"Fe": {"Vzz_1e21_V_per_m2": -4.54, "asymmetry": 0.0}, "Bi": {"Vzz_1e21_V_per_m2": 50.1, "asymmetry": 0.35, "Vzz_axis": "at 87° to its shortest bond (to Fe)", "isotope": "209Bi", "quadrupole_coupling_size_MHz": 512, "highest_NQR_line_MHz": 84.4}}}, "structure": {"cell": {"a": 7.046, "c": 16.691}, "sites": [["Fe", "12c", 0, 0, 0.1756], ["Bi", "18e", 0.353, 0, 0.25]], "relaxed_in": "r²SCAN", "starting_structure": "a guess, made by putting other elements into a known structure and scaling its cell"}, "ground_state": {"method": "r²SCAN", "program": "dft", "energy_above_hull_meV_per_atom": 324, "magnetic_order": "antiferromagnetic"}, "notes_on_the_results": {"notes": ["By Löwdin's projections, Bi's p orbital along the axis of Vzz holds 1.02 electrons, and the two across it 1.22 each on average. These counts move charge from anions to cations, so they compare only between sites with like neighbours, and to about 0.03 electron. In our tests such counts followed large changes of a gradient, but not always those of about 10%.", "At Fe, a coarser mesh of k-points may change the gradient by up to a quarter, or by 0.04 × 10²¹ V/m² where it is small."]}, "run_times": {"this_property": ["r²SCAN single point with electric field gradients, 2 runs (10 atoms, spin-polarised, 800 eV cutoff): 2.7 min (9×9×9 k-mesh) and 5.1 min (12×12×12 k-mesh) on 16 vCPUs (AMD EPYC).", "r²SCAN single point (10 atoms, 7×7×7 k-mesh, spin-polarised): 65 s on 16 vCPUs (AMD EPYC).", "Together these used 2.4 vCPU-hours."]}}